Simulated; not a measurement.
{"formula": "CaSc5In3", "space_group": "P6_3/mcm", "property": "electric field gradients and quadrupole couplings", "method": {"name": "r²SCAN", "program": "dft", "known_error": "In our tests on 74 crystals, none a known magnet or with a U, 83 quadrupole couplings lay typically 10% from the measured ones, but small ones can be far off, and in four salts with nearly degenerate d orbitals Fe's Mössbauer splittings were mostly 1.6 to 3 times too large."}, "notes": ["The gradients are for atoms at rest. Vzz is the tensor's principal value of largest size. A coupling is the size of eQVzz/h, for the isotope's tabulated quadrupole moment Q (Stone, IAEA, INDC(NDS)-0833, 2021). A site's number counts its element's sites in the structure's order.", "Spin–orbit coupling is left out, which can move the gradients at and beside In. In our tests it moved some heavy elements' by next to nothing, and Bi's in Bi₂Se₃ by over half.", "The gradients are those of the magnetic state, whose order, uneven filling of the orbitals or slight distortion can give a site a gradient or an asymmetry that the structure's symmetry forbids. Where it makes a site's atoms differ, the largest is given. An NQR line leaves out the hyperfine field of that order, which would split it.", "The remaining notes are on the crystal's structure and ground state.", "r²SCAN can give a metal moments that are too large, or that the real one lacks, and can choose the wrong order."], "caution": "Some of these results are doubtful; see the notes after them.", "structure": {"cell": {"a": 8.814, "c": 6.436}, "sites": [["Ca", "2b", 0, 0, 0], ["Sc", "4d", "1/3", "2/3", 0], ["Sc", "6g", 0.3364, 0, 0.25], ["In", "6g", 0.6631, 0, 0.25]], "relaxed_in": "r²SCAN", "starting_structure": "a calculated one from the Alexandria database"}, "values": {"sites": {"Ca": {"Vzz_1e21_V_per_m2": 0.15, "asymmetry": 0.0, "isotope": "43Ca", "quadrupole_coupling_size_MHz": 0.147, "highest_NQR_line_MHz": 0.032}, "Sc1": {"Vzz_1e21_V_per_m2": -1.31, "asymmetry": 0.0, "isotope": "45Sc", "quadrupole_coupling_size_MHz": 6.95, "highest_NQR_line_MHz": 1.49}, "Sc2": {"Vzz_1e21_V_per_m2": -1.32, "asymmetry": 0.63, "isotope": "45Sc", "quadrupole_coupling_size_MHz": 7.03, "highest_NQR_line_MHz": 1.44}, "In": {"Vzz_1e21_V_per_m2": -4.38, "asymmetry": 0.98, "isotope": "115In", "quadrupole_coupling_size_MHz": 81.8, "highest_NQR_line_MHz": 12.5}}}, "ground_state": {"method": "r²SCAN", "program": "dft", "energy_above_hull_meV_per_atom": 37, "magnetic_order": "ferromagnetic"}, "notes_on_the_results": {"notes": ["By Löwdin's projections, In's p orbital along the axis of Vzz holds 1.04 electrons, and the two across it 0.99 each on average. These counts move charge from anions to cations, so they compare only between sites with like neighbours, and to about 0.03 electron. In our tests an imbalance of under 0.2 electron followed the gradient poorly.", "At Ca, Sc1 and Sc2, a coarser mesh of k-points may change the gradient by up to a quarter, or by 0.04 × 10²¹ V/m² where it is small.", "Where the asymmetry is near 1, Vzz's sign and axis say little."]}, "run_times": {"this_property": ["r²SCAN single point with electric field gradients, 2 runs (18 atoms, spin-polarised): 53 s (288 k-points) and 64 s (640 k-points) on 16 vCPUs (AMD EPYC).", "r²SCAN single point (18 atoms, 288 k-points, spin-polarised): 89 s on 16 vCPUs (AMD EPYC).", "Together these used 55 vCPU-minutes."]}}